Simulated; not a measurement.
{"formula": "NaYCoWO6", "space_group": "P2_1", "property": "band gap and magnetic moments under pressure", "method": {"name": "r²SCAN+U (U = 2.3 eV on Co and 3 eV on W), from cells of slightly less and more volume with the shape and atoms relaxed, at 0 K", "program": "dft", "known_error": "In our tests of r²SCAN on nine mostly stiff crystals without moments, the gap's dE/d ln V was on average 1.0 eV from the measured one and its dE/dP 7 meV per GPa, though a soft crystal's error per GPa can be many times that, and those tests say nothing of a magnet's slopes."}, "notes": ["The slopes leave out spin–orbit coupling, which can change them.", "The remaining notes are on the crystal's structure and ground state.", "In our tests on oxides, the gap in r²SCAN with a U missed measured ones by 0.5 eV on average, and was about as often too wide as too narrow.", "r²SCAN+U can choose the wrong magnetic order, or give one to a crystal that really has none."], "values": {"gap_slope_with_pressure_meV_per_GPa": -19.3, "gap_slope_with_log_volume_eV": 2.79, "least_direct_gap_slope_with_log_volume_eV": 2.47, "log_moment_slope_with_log_volume": 0.02, "hydrostatic_bulk_modulus_GPa": 144}, "structure": {"cell": {"a": 5.344, "b": 5.535, "c": 7.78, "beta": 90.23}, "sites": [["Na", "2a", 0.2461, 0, 0.0012], ["Y", "2a", 0.2656, 0.105, 0.5007], ["Co", "2a", 0.2496, 0.5453, 0.7508], ["W", "2a", 0.2393, 0.5398, 0.235], ["O", "2a", 0.0542, 0.2174, 0.7796], ["O", "2a", 0.0787, 0.2407, 0.214], ["O", "2a", 0.1418, 0.5025, 0.4945], ["O", "2a", 0.3312, 0.5733, 0.0118], ["O", "2a", 0.4364, 0.8172, 0.3166], ["O", "2a", 0.4668, 0.846, 0.6861]], "relaxed_in": "r²SCAN+U (U = 2.3 eV on Co and 3 eV on W)", "starting_structure": "a calculated one from the Open Quantum Materials Database"}, "ground_state": {"method": "r²SCAN+U", "program": "dft", "energy_above_hull_meV_per_atom": 1, "band_gap_eV": 2.91, "band_gap_with_spin_orbit_eV": 2.85, "magnetic_order": "antiferromagnetic"}, "notes_on_the_results": {"notes": ["With 2% less and more volume (steps of 0.02 in ln V), and the shape and atoms relaxed, in the same magnetic order, the pressure changes by +3.03 and −2.74 GPa, which is a bulk modulus of 144 GPa. Each 1% of volume changes a by 0.35%, b by 0.29% and c by 0.36%, and the angles too.", "The r²SCAN+U gap changes by −56 meV when squeezed and by +55 meV when stretched, so dE/d ln V is 2.79 eV and dE/dP is −19.3 meV per GPa.", "The least direct gap changes by −50 meV when squeezed and by +49 meV when stretched, so its dE/d ln V is 2.47 eV and its dE/dP is −17.1 meV per GPa.", "The integral of the spin density's size, which is 0.30 μB per atom, changes by −0.05% when squeezed and by +0.04% when stretched, so d ln m/d ln V is 0.02."]}, "run_times": {"this_property": ["r²SCAN+U relaxation in a fixed cell, 9 runs (40 atoms, 96 k-points, spin-polarised): from 3.3 min (3 steps) to 8.5 min (5 steps) on 16 vCPUs, summing to 49 min.", "r²SCAN+U single point with band energies, 3 runs (40 atoms, 96 k-points, bands at 35 k-points, spin-polarised): 99 s to 1.9 min each on 16 vCPUs (AMD EPYC), summing to 5.3 min.", "Together these used 15 vCPU-hours."]}}